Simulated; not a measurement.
{"formula": "Y4C5", "space_group": "Pbam", "property": "thermal expansion", "method": {"name": "harmonic phonons by finite displacements in r²SCAN", "program": "Our DFT code for the forces and phonopy 4.13 for the interpolation, with our own scripts for the force constants and sums", "known_error": "In our tests of r²SCAN, 11 of 136 crystals with a measured structure had an imaginary mode, and in 7 crystals whose lowest mode was at 20i to 73i cm⁻¹, VASP's lay within 9 cm⁻¹ of it."}, "notes": ["The electrons are smeared by 0.15 eV, which weakens any anomaly that comes from the Fermi surface.", "In a metal an imaginary mode can depend on the functional: in our test on a compound without moments, one of about 70i cm⁻¹ in r²SCAN was a real 75 in PBEsol.", "The k-points can move a metal's low modes far: in our tests a denser mesh raised one by half in one metal, and made a large imaginary one real in another."], "caution": "Some of these results are doubtful; see the notes after them.", "values": {"mean_linear_expansion_at_300_K_1e-6_per_K": null}, "structure": {"cell": {"a": 6.592, "b": 11.963, "c": 3.673}, "sites": [["Y", "4g", 0.1067, 0.1957, 0], ["Y", "4h", 0.2434, 0.9574, 0.5], ["C", "2a", 0, 0, 0], ["C", "4h", 0.0992, 0.656, 0.5], ["C", "4h", 0.1387, 0.7645, 0.5]], "relaxed_in": "r²SCAN", "starting_structure": "a calculated one from the Materials Project"}, "ground_state": {"method": "r²SCAN", "program": "our DFT code", "energy_above_hull_meV_per_atom": 0, "magnetic_order": "none"}, "notes_on_the_results": {"notes": ["No expansion was calculated, since the quasi-harmonic approximation needs every phonon to be real.", "The imaginary modes weren't calculated again with more k-points, although too few can make one where the bands are steep.", "There are imaginary modes at 2 of the 8 wavevectors that were calculated. The lowest calculated mode is 135i cm⁻¹ at Γ. It has 85% of its kinetic energy on C and 15% on Y, and moves the atoms mostly along a. C moves furthest. So the crystal, as calculated, would distort at 0 K, unless zero-point motion prevents it. Heat can make such a structure stable, which harmonic phonons can't show."]}, "run_times": {"this_property": ["Our DFT code, r²SCAN single point, 81 runs: from 13 s (18 atoms, 192 k-points) to 66 s (36 atoms, 96 k-points) on 16 vCPUs (AMD EPYC), summing to 63 min.", "phonopy, phonon spectrum and thermal properties from given force constants (18 atoms): 3 s on 4 vCPUs (AMD EPYC).", "phonopy, phonon density of states from given force constants (18 atoms): 2 s on 4 vCPUs (AMD EPYC).", "Together these used 17 vCPU-hours."]}}